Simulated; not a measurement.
{"material": "Ag(001) on MoO₂(−101) (tugarinovite structure)", "family": "metal films on metallic oxides", "design": {"metal": "Ag(001)", "substrate": "MoO2(-101)"}, "interface": "Ag(001) on MoO₂(−101) (tugarinovite structure)", "metal_structure": "fcc", "model": "A clean film on a clean face, at 0 K. It is strained to a common cell with at least six of its atoms to a layer, and never to a smaller one or a multiple of that, even where the two lattices match, so it usually meets the face at many different sites. The work of adhesion is the work to part them, or twice the metal's surface energy if that is less. The contact angle follows from it by the Young–Dupré equation.", "method": "r²SCAN+rVV10 with PAW at 450 eV, in the DFT code. The learned potential PET-MAD searched for the face's reconstruction and the film's placing, and DFT relaxed the lowest that it found, with the ceramic's lower half held and the film's outer layers rigid. There is no dipole correction. Each material's crystal and surface energy, and an insulator's band edges, were calculated once beforehand, and aren't among this design's timed runs.", "check_against_measurements": {"summary": "No measurement of wetting was found for these crystals, so the values are unchecked. On insulating oxides and halides, the same method's changes were 0.73 J/m² off, against 0.84 for predicting none.", "properties": {}}, "known_limit": "There is no Hubbard U, and no spin unless the metal is a magnet, so the oxide's metal ions at the cut face may be poorly described.", "work_of_adhesion_J_per_m2": 0.85, "work_to_part_J_per_m2": 0.85, "work_to_part_before_sides_relax_J_per_m2": 0.93, "work_to_part_by_PET_MAD_J_per_m2": 0.37, "given_back_as_sides_relax_J_per_m2": {"film": 0.01, "ceramic": 0.07}, "contact_angle_degrees": 110, "metal_surface_energy_J_per_m2": 1.29, "ceramic_surface_energy_mean_of_both_faces_J_per_m2": 2.04, "first_layer_above_highest_ceramic_atom_angstrom": 2.08, "first_layer_to_nearest_ceramic_atom": {"Ag–O": {"least_angstrom": 2.25, "mean_angstrom": 2.54, "film_atoms": 10, "film_atoms_near_the_least": 7, "near_means_within_angstrom": 0.35}, "Ag–Mo": {"least_angstrom": 3.78, "mean_angstrom": 4.0, "film_atoms": 10, "film_atoms_near_the_least": 8, "near_means_within_angstrom": 0.35}}, "in_the_top_angstrom_of_a_cell_of_the_bare_face": "2 O", "area_angstrom2": 81.1, "film_principal_strains": [0.0127, -0.0352], "angle_as_laid_between_film_shortest_in_plane_bond_and_face_shortest_repeat_degrees": 0.0, "k_mesh": [5, 2, 1], "crystals": ["MoO₂ is indexed in P21/c, with a = 5.522 Å, b = 4.864 Å, c = 5.625 Å, β = 120.2°, as DFT relaxed it. It started from the Materials Project's entry mp-559140, which PET-MAD relaxed first."], "structure_relaxed_by_PET_MAD": {"cell_angstrom": [[-5.561, 0.0, 0.0], [0.0, -14.591, 0.0], [0.0, 0.0, 29.376]], "elements": ["O", "O", "O", "O", "O", "O", "Mo", "Mo", "Mo", "Mo", "Mo", "Mo", "O", "O", "O", "O", "O", "O", "O", "O", "O", "O", "O", "O", "Mo", "Mo", "Mo", "Mo", "Mo", "Mo", "O", "O", "O", "O", "O", "O", "O", "O", "O", "O", "O", "O", "Mo", "Mo", "Mo", "Mo", "Mo", "Mo", "O", "O", "O", "O", "O", "O", "O", "O", "O", "O", "O", "O", "Mo", "Mo", "Mo", "Mo", "Mo", "Mo", "O", "O", "O", "O", "O", "O", "Ag", "Ag", "Ag", "Ag", "Ag", "Ag", "Ag", "Ag", "Ag", "Ag", "Ag", "Ag", "Ag", "Ag", "Ag", "Ag", "Ag", "Ag", "Ag", "Ag", "Ag", "Ag", "Ag", "Ag", "Ag", "Ag", "Ag", "Ag", "Ag", "Ag", "Ag", "Ag", "Ag", "Ag", "Ag", "Ag", "Ag", "Ag", "Ag", "Ag"], "positions_angstrom": [[-1.455, -4.677, 5.5], [-1.455, -14.404, 5.5], [-1.455, -9.541, 5.5], [-4.354, -5.668, 5.898], [-4.354, -0.804, 5.898], [-4.354, -10.532, 5.898], [-2.845, -9.749, 6.731], [-2.845, -4.885, 6.731], [-2.845, -0.021, 6.731], [-0.232, -4.954, 6.943], [-0.232, -0.09, 6.943], [-0.232, -9.817, 6.943], [-4.331, -8.696, 7.688], [-4.331, -3.832, 7.688], [-4.331, -13.559, 7.688], [-1.591, -8.664, 7.896], [-1.591, -3.801, 7.896], [-1.591, -13.528, 7.896], [-2.921, -6.21, 8.111], [-2.921, -1.346, 8.111], [-2.921, -11.074, 8.111], [-0.251, -6.343, 8.22], [-0.251, -1.479, 8.22], [-0.251, -11.206, 8.22], [-4.225, -7.294, 9.199], [-4.225, -2.431, 9.199], [-4.225, -12.158, 9.199], [-1.755, -7.274, 9.308], [-1.755, -2.411, 9.308], [-1.755, -12.138, 9.308], [-0.179, -8.248, 10.226], [-0.179, -3.384, 10.226], [-0.179, -13.112, 10.226], [-3.039, -8.349, 10.389], [-3.039, -3.485, 10.389], [-3.039, -13.213, 10.389], [-4.377, -5.917, 10.517], [-4.377, -1.054, 10.517], [-4.377, -10.781, 10.517], [-1.655, -5.825, 10.704], [-1.655, -0.963, 10.707], [-1.658, -10.699, 10.714], [-0.105, -9.702, 11.601], [-0.107, -4.821, 11.588], [-0.108, -14.544, 11.585], [-3.176, -4.884, 11.704], [-3.177, -14.607, 11.705], [-3.175, -9.756, 11.716], [-1.598, -8.745, 12.729], [-1.604, -3.87, 12.728], [-1.597, -13.591, 12.724], [-4.459, -8.677, 12.854], [-4.455, -3.809, 12.853], [-4.462, -13.528, 12.846], [-0.26, -6.164, 13.091], [-0.254, -1.301, 13.106], [-0.252, -11.05, 13.108], [-3.067, -6.276, 13.176], [-3.066, -1.403, 13.178], [-3.065, -11.14, 13.224], [-1.565, -7.367, 13.983], [-1.57, -2.489, 13.992], [-1.562, -12.25, 14.022], [-4.562, -7.31, 14.084], [-4.548, -2.443, 14.091], [-4.56, -12.198, 14.124], [-3.024, -7.755, 15.26], [-3.022, -2.794, 15.308], [-3.026, -12.709, 15.284], [-0.332, -7.457, 15.496], [-0.323, -2.585, 15.5], [-0.328, -12.395, 15.545], [-5.85, -10.755, 17.667], [-5.847, -7.868, 17.71], [-5.837, -4.921, 17.742], [-5.844, -1.976, 17.693], [-5.847, -13.68, 17.622], [-8.632, -10.742, 17.679], [-8.625, -7.854, 17.584], [-8.62, -4.923, 17.701], [-8.623, -1.998, 17.583], [-8.625, -13.646, 17.53], [-7.242, -12.234, 19.713], [-7.24, -9.295, 19.716], [-7.242, -6.4, 19.729], [-7.238, -3.432, 19.732], [-7.244, -0.524, 19.668], [-4.453, -12.234, 19.712], [-4.453, -9.293, 19.713], [-4.444, -6.403, 19.727], [-4.446, -3.428, 19.732], [-4.442, -0.521, 19.662], [-5.844, -10.754, 21.838], [-5.844, -7.836, 21.838], [-5.844, -4.918, 21.838], [-5.844, -1.999, 21.838], [-5.844, -13.672, 21.838], [-8.624, -10.754, 21.838], [-8.624, -7.836, 21.838], [-8.624, -4.918, 21.838], [-8.624, -1.999, 21.838], [-8.624, -13.672, 21.838], [-7.234, -12.213, 23.876], [-7.234, -9.295, 23.876], [-7.234, -6.377, 23.876], [-7.234, -3.459, 23.876], [-7.234, -0.54, 23.876], [-4.454, -12.213, 23.876], [-4.454, -9.295, 23.876], [-4.454, -6.377, 23.876], [-4.454, -3.459, 23.876], [-4.454, -0.54, 23.876]]}, "structure_relaxed_by_DFT": {"cell_angstrom": [[-5.561, 0.0, 0.0], [0.0, -14.591, 0.0], [0.0, 0.0, 29.376]], "elements": ["O", "O", "O", "O", "O", "O", "Mo", "Mo", "Mo", "Mo", "Mo", "Mo", "O", "O", "O", "O", "O", "O", "O", "O", "O", "O", "O", "O", "Mo", "Mo", "Mo", "Mo", "Mo", "Mo", "O", "O", "O", "O", "O", "O", "O", "O", "O", "O", "O", "O", "Mo", "Mo", "Mo", "Mo", "Mo", "Mo", "O", "O", "O", "O", "O", "O", "O", "O", "O", "O", "O", "O", "Mo", "Mo", "Mo", "Mo", "Mo", "Mo", "O", "O", "O", "O", "O", "O", "Ag", "Ag", "Ag", "Ag", "Ag", "Ag", "Ag", "Ag", "Ag", "Ag", "Ag", "Ag", "Ag", "Ag", "Ag", "Ag", "Ag", "Ag", "Ag", "Ag", "Ag", "Ag", "Ag", "Ag", "Ag", "Ag", "Ag", "Ag", "Ag", "Ag", "Ag", "Ag", "Ag", "Ag", "Ag", "Ag", "Ag", "Ag", "Ag", "Ag"], "positions_angstrom": [[-1.455, -4.677, 5.5], [-1.455, -14.404, 5.5], [-1.455, -9.541, 5.5], [-4.354, -5.668, 5.898], [-4.354, -0.804, 5.898], [-4.354, -10.532, 5.898], [-2.845, -9.749, 6.731], [-2.845, -4.885, 6.731], [-2.845, -0.021, 6.731], [-0.232, -4.954, 6.943], [-0.232, -0.09, 6.943], [-0.232, -9.817, 6.943], [-4.331, -8.696, 7.688], [-4.331, -3.832, 7.688], [-4.331, -13.559, 7.688], [-1.591, -8.664, 7.896], [-1.591, -3.801, 7.896], [-1.591, -13.528, 7.896], [-2.921, -6.21, 8.111], [-2.921, -1.346, 8.111], [-2.921, -11.074, 8.111], [-0.251, -6.343, 8.22], [-0.251, -1.479, 8.22], [-0.251, -11.206, 8.22], [-4.225, -7.294, 9.199], [-4.225, -2.431, 9.199], [-4.225, -12.158, 9.199], [-1.755, -7.274, 9.308], [-1.755, -2.411, 9.308], [-1.755, -12.138, 9.308], [-0.179, -8.248, 10.226], [-0.179, -3.384, 10.226], [-0.179, -13.112, 10.226], [-3.039, -8.349, 10.389], [-3.039, -3.485, 10.389], [-3.039, -13.213, 10.389], [-4.377, -5.917, 10.517], [-4.377, -1.054, 10.517], [-4.377, -10.781, 10.517], [-1.65, -5.84, 10.723], [-1.65, -0.976, 10.736], [-1.649, -10.708, 10.727], [-0.093, -9.704, 11.608], [-0.094, -4.828, 11.597], [-0.094, -14.553, 11.617], [-3.181, -4.861, 11.68], [-3.181, -14.584, 11.697], [-3.18, -9.736, 11.689], [-1.622, -8.727, 12.711], [-1.622, -3.856, 12.702], [-1.623, -13.577, 12.733], [-4.438, -8.631, 12.809], [-4.439, -3.759, 12.799], [-4.44, -13.486, 12.829], [-0.235, -6.132, 13.187], [-0.236, -1.278, 13.21], [-0.234, -11.018, 13.199], [-3.039, -6.125, 13.249], [-3.04, -1.268, 13.272], [-3.044, -11.015, 13.255], [-1.631, -7.333, 13.952], [-1.633, -2.484, 13.969], [-1.631, -12.196, 14.008], [-4.429, -7.289, 14.051], [-4.428, -2.442, 14.069], [-4.435, -12.158, 14.104], [-2.99, -7.536, 15.36], [-2.993, -2.724, 15.378], [-2.997, -12.368, 15.443], [-0.293, -7.507, 15.37], [-0.293, -2.701, 15.387], [-0.292, -12.336, 15.461], [-5.826, -10.751, 17.516], [-5.828, -7.876, 17.594], [-5.827, -4.92, 17.575], [-5.828, -1.974, 17.565], [-5.826, -13.703, 17.487], [-8.607, -10.751, 17.515], [-8.604, -7.871, 17.59], [-8.609, -4.918, 17.573], [-8.605, -1.974, 17.558], [-8.604, -13.701, 17.48], [-7.217, -12.227, 19.577], [-7.218, -9.327, 19.59], [-7.218, -6.386, 19.603], [-7.218, -3.453, 19.605], [-7.218, -0.524, 19.569], [-4.436, -12.228, 19.575], [-4.437, -9.326, 19.586], [-4.437, -6.388, 19.599], [-4.438, -3.452, 19.603], [-4.436, -0.525, 19.563], [-5.829, -10.761, 21.674], [-5.829, -7.842, 21.674], [-5.829, -4.924, 21.674], [-5.829, -2.006, 21.674], [-5.829, -13.679, 21.674], [-8.609, -10.761, 21.674], [-8.609, -7.842, 21.674], [-8.609, -4.924, 21.674], [-8.609, -2.006, 21.674], [-8.609, -13.679, 21.674], [-7.219, -12.22, 23.712], [-7.219, -9.302, 23.712], [-7.219, -6.383, 23.712], [-7.219, -3.465, 23.712], [-7.219, -0.547, 23.712], [-4.438, -12.22, 23.712], [-4.438, -9.302, 23.712], [-4.438, -6.383, 23.712], [-4.438, -3.465, 23.712], [-4.438, -0.547, 23.712]]}, "run_times": ["search of a film's placings with PET-MAD (112 atoms): 130 s on 16 vCPUs (AMD EPYC).", "r²SCAN+rVV10 relaxation of a slab, 5 runs (40 to 112 atoms): 28 to 554 s each on 16 vCPUs (AMD EPYC)."]}